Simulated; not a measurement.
{"formula": "ZnFeF4", "space_group": "Cmmm", "property": "magnetic ordering temperature, exchange couplings and magnons", "method": {"name": "r²SCAN+U (U = 2.5 eV on Fe) fit to collinear orders' energies, with a classical Monte Carlo", "program": "The DFT code and UppASD 6.0.2", "known_error": "On oxides and fluorides with a U it was mostly too low, and came within a quarter of the measured ordering temperature for 7 of 9 in our first test but only 1 of 11 in a second, where it gave 0.1 to 2 times the measured one, and it was far too high for a ferromagnetic iodide."}, "notes": ["These values belong to the calculated collinear order, which may well not be the real one, and another order would have others.", "The couplings are from the energies of collinear orders, with the relaxed crystal held. 20 runs were made, in cells of up to 24 atoms. The k-meshes have 32 to 72 points.", "The model leaves out anisotropy, which can hold a collinear order against a small gain.", "The Curie–Weiss temperature is much rougher than an ordering temperature, and can have the wrong sign where couplings compete.", "A coupling's neighbours are the number of such pairs that an atom of its first site has, on average.", "With the same couplings, quantum spins S would have mean-field and Curie–Weiss temperatures (S + 1)/S times as large as these classical ones.", "With a U the couplings and magnons may still be too strong. Classical spins order too low, which can hide that in the temperature.", "The remaining notes are on the crystal's structure and ground state.", "In our tests on five chlorides and bromides, the gap in r²SCAN with a U was up to 1.5 eV too narrow. We have tested no fluoride, whose gap may be several eV too narrow.", "r²SCAN+U can choose the wrong magnetic order, or give one to a crystal that really has none."], "caution": "Some of these results are doubtful; see the notes after them.", "structure": {"cell": {"a": 6.653, "b": 6.655, "c": 3.219}, "sites": [["Zn", "2a", 0, 0, 0], ["Fe", "2c", 0.5, 0, 0.5], ["F", "4g", 0.2972, 0, 0], ["F", "4j", 0, 0.1962, 0.5]], "relaxed_in": "r²SCAN+U (U = 2.5 eV on Fe)", "starting_structure": "a calculated one from the Alexandria database"}, "values": {"neel_temperature_K": null, "mean_field_temperature_K": null, "curie_weiss_temperature_K": -1.3, "model_keeps_the_order": false, "magnon_bandwidth_meV": null, "mean_spins_with_what_they_induce_μB": {"Fe": 4.0}, "chief_couplings": [{"pair": "Fe–Fe", "distance_Å": 3.22, "neighbours": 2, "spins": "parallel", "J_meV": 0.62}, {"pair": "Fe–Fe", "distance_Å": 4.71, "neighbours": 4, "spins": "opposed", "J_meV": -0.07}, {"pair": "Fe–Fe", "distance_Å": 5.7, "neighbours": 8, "spins": "opposed", "J_meV": -0.11}, {"pair": "Fe–Fe", "distance_Å": 6.44, "neighbours": 2, "spins": "parallel", "J_meV": -0.04}, {"pair": "Fe–Fe", "distance_Å": 6.65, "neighbours": 2, "spins": "parallel", "J_meV": -0.2}]}, "ground_state": {"method": "r²SCAN+U", "program": "dft", "energy_above_hull_meV_per_atom": 7, "magnetic_order": "antiferromagnetic"}, "notes_on_the_results": {"notes": ["They are fitted to E = −Σ J e·e over pairs of unit vectors, so a positive J favours parallel spins. There are 7 couplings, out to 7.4 Å, which take in those of longer bonds. Of the couplings, 2 are too small to tell from none, and taken as none. The fit misses the energies by 0.01 meV per spin, where those energies span 2.1 meV per spin.", "All of one atom's couplings add up to: Fe +1.89 meV. In such a sum each counts as positive where it favours this order. In the model, parallel spins lie 1.1 meV per spin above this order, with the structure held.", "Cooled in UppASD, the model ends in a spiral or canted state, 0.04 meV per spin below this order. That gain is 3.6% of the cooled state's energy. In that state the Fe–Fe pairs at 5.70 Å that are opposed in this order have a mean cosine of −0.71, and the Fe–Fe pairs at 6.65 Å that are parallel in this order have a mean cosine of 0.00.", "In a classical Monte Carlo (UppASD) the cooled state orders at 4.3 K, against 7.6 K in mean field. Since that state isn't the collinear order that was calculated, neither of its temperatures is given as a value."]}, "run_times": {"this_property": ["r²SCAN+U single point, 20 runs (spin-polarised): from 10 s (12 atoms, 4×4×4 k-mesh) to 31 s (24 atoms, 32 k-points) on 4 vCPUs (AMD EPYC), summing to 6.2 min.", "UppASD, classical Heisenberg Monte Carlo temperature scan with the model's ground state (2 spins and 18 couplings per cell, supercells of some thousands of spins): 20 s on 16 vCPUs (AMD EPYC).", "Together these used 30 vCPU-minutes."]}}